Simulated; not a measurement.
{"formula": "AgPd3F9", "space_group": "C2/c", "property": "orbital make-up of the electronic states", "method": {"name": "r²SCAN, with Löwdin's projections of the states", "program": "our DFT code", "known_error": "In our tests on 61 crystals, our DFT code and VASP agreed within 0.05 eV on a centre and 1 point on a share nine times in ten, but another choice of orbitals often changes a share by 10 to 60% of itself, and typically moves a centre by 0.1 eV, or by 0.3 for an early metal's d and 0.7 for a metal's p."}, "notes": ["Our DFT code projects the states on free atoms' orbitals, made orthogonal by Löwdin's method, and our own script averages over energy, so counts and shares are approximate.", "A shell's centre is the mean energy of the middle 80% of its filled states, over all its element's atoms, and its marks are the means around their 10% and 90% points. Its count includes its share of the bonds, so a formally empty shell has one too.", "What a shell has below the lowest energy that is counted, as in the 2s bands of N, O and F, is left out, so its count can be short.", "Energies are from the Fermi level, and states are counted down to −12 eV. A shell may have gaps between its marks, so its centre is a mean and needn't be a level. Weight in a distant band can pull a mark far out, and the centre too.", "Densities of states are of both spins, and are converged to about 5%, except beside narrow peaks and in dips. Those at the Fermi level are averaged over about 0.1 eV, so beside a steep edge they take in its tail.", "The rest of the states lies in shells that aren't named, such as most elements' outer s, or in no orbital, as between the atoms. Most metals' empty p shells aren't projected on, so their neighbours' counts and shares take in part of that weight.", "The remaining notes are on the crystal's structure and ground state.", "Without a U, r²SCAN can turn an insulating oxide or halide with moments into a metal.", "r²SCAN can give a metal moments that are too large, or that the real one lacks, and can choose the wrong order."], "caution": "The crystal's structure or ground state is in some doubt; see the notes after the results.", "values": {"filled_shells": {"Ag 4d": {"electrons_per_atom": 9.8, "centre_eV": -1.57, "lower_mark_eV": -3.1, "upper_mark_eV": -0.7}, "Pd 4d": {"electrons_per_atom": 8.1, "centre_eV": -2.93, "lower_mark_eV": -6.5, "upper_mark_eV": -1.0}, "F 2p": {"electrons_per_atom": 5.6, "centre_eV": -4.48, "lower_mark_eV": -6.6, "upper_mark_eV": -1.9}}, "states_at_the_fermi_level_per_eV_per_atom": 0.16, "mean_states_per_eV_per_atom_in_ranges_from_the_fermi_level": {"−1.5 to 0 eV": 0.72, "−0.3 to 0 eV": 0.14, "0 to 0.3 eV": 0.25, "0 to 1.5 eV": 0.25}, "shares_at_the_fermi_level_percent": {"Pd 4d": 58, "F 2p": 31, "Ag 4d": 6, "the rest": 5}, "states_at_the_fermi_level_per_eV_per_atom_of_its_element": {"Ag 4d": 0.12, "Pd 4d": 0.4, "F 2p": 0.071}}, "structure": {"cell": {"a": 17.467, "b": 7.689, "c": 6.13, "beta": 102.49}, "sites": [["Ag", "4c", 0.25, 0.25, 0], ["Pd", "4e", 0, 0.4869, 0.25], ["Pd", "8f", 0.1018, 0.1459, 0.5708], ["F", "4a", 0, 0, 0], ["F", "8f", 0.0773, 0.3294, 0.8167], ["F", "8f", 0.0775, 0.2993, 0.298], ["F", "8f", 0.1476, 0.0149, 0.8473], ["F", "8f", 0.2008, 0.2711, 0.6471]], "relaxed_in": "r²SCAN", "starting_structure": "a calculated one from the Alexandria database"}, "ground_state": {"method": "r²SCAN", "program": "our DFT code", "energy_above_hull_meV_per_atom": 103, "magnetic_order": "ferrimagnetic", "kind_of_order_is_decided_in_this_method": false}, "notes_on_the_results": {"notes": ["Within 1.5 eV of the Fermi level the density of states, per eV and atom and averaged over about 0.1 eV, is highest (1.70) at the lower end of that range. Within 1.5 eV of the Fermi level it is lowest (0.011) at +0.45 eV.", "The remaining notes are on the crystal's structure and ground state.", "The magnetic order is undecided, since the lowest states are too close to rank with confidence.", "A distortion to a lower symmetry strains the crystal by up to 0.9% and shifts atoms by up to 0.05 Å, which is averaged out in the structure that is given."]}, "run_times": {"this_property": ["Our DFT code, r²SCAN single point with density of states (52 atoms, 4×4×4 k-mesh, 448-point k-mesh for the density of states, spin-polarised): 20 min on 16 vCPUs (AMD EPYC)."]}}